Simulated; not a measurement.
{"formula": "NaSeO2", "space_group": "P2/c", "property": "effective masses", "method": {"name": "r²SCAN+rVV10 without spin–orbit coupling or phonons, as the bare bands' conductivity masses, averaged over each edge's carriers at 300 K", "program": "The DFT code and BoltzTraP2 26.3.1", "known_error": "In our tests against HSE06 with spin–orbit coupling, r²SCAN's mean masses were 8% off for the electrons of 12 semiconductors and 13% off for the holes of nine, which were mostly too light."}, "notes": ["By the lengths of its bonds it only just counts as layered, so the mass within its layers needn't be that of separate sheets.", "A carrier's mass is the harmonic mean over directions.", "The distance to the next band is the least at one k-point, among the states within 0.1 eV of the edge.", "Coordinates of k are in the reciprocal axes of the conventional cell.", "The remaining notes are on the crystal's structure and ground state.", "The gap in r²SCAN+rVV10 is typically 20 to 30% too narrow, by our tests."], "structure": {"cell": {"a": 6.47, "b": 6.564, "c": 6.695, "beta": 120.98}, "sites": [["Na", "4g", 0.2444, 0.1198, 0.0124], ["Se", "4g", 0.2875, 0.3701, 0.5537], ["O", "4g", 0.1643, 0.1902, 0.6391], ["O", "4g", 0.3765, 0.2429, 0.3928]], "relaxed_in": "r²SCAN+rVV10", "starting_structure": "a calculated one from the Alexandria database"}, "values": {"electron_mass_mₑ": 1.0, "electron_masses_by_direction_mₑ": {"at 3° from [101]": 0.36, "along [10−1]": 8.0, "along b": 14}, "electron_mass_within_layers_mₑ": 0.68, "electron_density_of_states_mass_mₑ": 3.7, "effective_density_of_conduction_states_at_300_K_per_cm3": 1.8e+20, "conduction_bottom_at": "zone-boundary point k = (0.5, 0.5, 0)", "distance_to_the_next_conduction_band_eV": 0.01, "hole_mass_mₑ": 2.0, "hole_masses_by_direction_mₑ": {"along [101]": 0.76, "along b": 9.3, "at 3° from [10−1]": 11}, "hole_mass_within_layers_mₑ": 1.4, "hole_density_of_states_mass_mₑ": 3.4, "effective_density_of_valence_states_at_300_K_per_cm3": 1.5e+20, "valence_top_at": "zone-boundary point k = (0.5, 0.5, 0)", "distance_to_the_next_valence_band_eV": 0.0}, "ground_state": {"method": "r²SCAN+rVV10", "program": "dft", "energy_above_hull_meV_per_atom": 43, "magnetic_order": "none"}, "run_times": {"this_property": ["r²SCAN+rVV10 single point with band energies, 6 runs (16 atoms, 36 k-points): from 9 s (bands at 250 k-points) to 18 s (bands at 320 k-points) on 16 vCPUs, summing to 79 s.", "r²SCAN+rVV10 single point with band energies (16 atoms, 36 k-points, bands at 1 k-point): 10 s on 4 vCPUs (Intel Xeon).", "BoltzTraP2, band interpolation and Boltzmann transport (16 atoms, 4 bands, 643 irreducible k-points): 22 s on 4 vCPUs (Intel Xeon).", "Together these used 23 vCPU-minutes."]}}